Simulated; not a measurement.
{"formula": "Mn3Ga4", "space_group": "C2/m", "property": "altermagnetism and spin splitting", "method": {"name": "r²SCAN", "program": "dft", "known_error": "Its classing of a given order agreed with a second analysis for all 137 antiferromagnets in our tests, so it is as sure as the calculated order and structure."}, "notes": ["These values belong to the calculated collinear order, which may well not be the real one, and another order would have others.", "The remaining notes are on the crystal's structure and ground state.", "r²SCAN can give a metal moments that are too large, or that the real one lacks, and can choose the wrong order.", "r²SCAN's large moments on Mn made several metals' volumes over 5% too large in our tests."], "caution": "The crystal's structure or ground state is in some doubt; see the notes after the results.", "structure": {"cell": {"a": 8.048, "b": 3.969, "c": 7.489, "beta": 114.64}, "sites": [["Mn", "2a", 0, 0, 0], ["Mn", "4i", 0.2845, 0, 0.7534], ["Ga", "4i", 0.0847, 0, 0.3839], ["Ga", "4i", 0.364, 0, 0.1387]], "relaxed_in": "r²SCAN", "starting_structure": "a calculated one from the Alexandria database"}, "values": {"is_altermagnet": false, "largest_spin_moment_within_a_sphere_μB": 3.47}, "ground_state": {"method": "r²SCAN", "program": "dft", "energy_above_hull_meV_per_atom": 65, "magnetic_order": "antiferromagnetic", "kind_of_order_is_decided_in_this_method": false}, "notes_on_the_results": {"notes": ["In the calculated order, spins are parallel out to 2.77 Å, and opposed in all of the Mn1–Mn2 pairs at 3.49 Å and in none of the Mn2–Mn2 pairs at 3.87 Å. An element's sites are numbered as they come in the structure. The real crystal's pattern can be another.", "It isn't an altermagnet, since a translation takes one spin's atoms to the other's, which makes the two spins' bands the same at every k-point. None of the orders that were searched is one.", "The remaining notes are on the crystal's structure and ground state.", "The crystal's relaxation began in space group R-3m with 7 atoms in the primitive cell, and didn't keep that symmetry.", "The magnetic order is undecided, since the lowest states are too close to rank with confidence.", "Against the structure on which the magnetic orders were first compared, the lowest one's relaxation strains the crystal by up to 8.5% and shifts atoms by up to 0.32 Å."]}}